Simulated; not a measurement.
{"formula": "Cs3AmSb2O6", "space_group": "P-3m1", "property": "Mössbauer parameters", "of": {"nucleus": "121Sb"}, "method": {"name": "r²SCAN", "program": "dft", "known_error": "In our tests its isomer shifts missed 16 measured ones by 0.5 mm/s on average, and its quadrupole couplings missed 83 measured ones of various elements, three of them Sb's, by 10% in the median."}, "notes": ["The parameters are for atoms at rest. Velocities are for the γ ray of 37.13 keV. The coupling is eQVzz, for the ground level's tabulated quadrupole moment Q of −543 mb (Stone, IAEA, INDC(NDS)-0833, 2021).", "The hyperfine field rests on the calculated magnetic order, leaves out its orbital and dipolar parts, and isn't given as a value. At Sb in Pd₂MnSb it was 15% too large (Phys. Rev. C 13, OSTI 7362589).", "The isomer shift is against InSb, from the density at the nucleus by a straight line that is fitted to the measured shifts of 16 sites. In our tests that line put InSb itself at +0.47 mm/s, and not at zero. How well it ranks similar crystals hasn't been tested.", "Spin–orbit coupling is left out, which can move the gradients at and beside Am and Sb. In our tests it moved some heavy elements' by next to nothing, and Bi's in Bi₂Se₃ by over half.", "The gradients are those of the magnetic state, whose order, uneven filling of the orbitals or slight distortion can give a site a gradient or an asymmetry that the structure's symmetry forbids.", "The remaining notes are on the crystal's structure and ground state.", "Nearly all the compounds of Am from which the hull is built are copies of like elements' compounds, so a missing competing phase is likelier than usual.", "A partly filled 5f shell has several states in r²SCAN, and a calculation can end in one that is up to 0.1 eV per atom above the lowest, with another gap and another ranking of the magnetic orders. In our tests against measurement, r²SCAN bound trivalent americium too weakly, by about 0.8 eV for each Am atom, and tetravalent by 0.4. So it can make americium divalent where it really isn't.", "The ground state's moments on americium are the spins alone, without the orbital moments that spin–orbit coupling brings. In trivalent americium, the usual kind, the orbital moment cancels the spin, so americium may really have no moment.", "r²SCAN puts the filled 5f levels of americium too high and the empty ones too low, so the real gap may be much wider than r²SCAN's, as it was by 1.5 to 2 eV in our tests of three dioxides.", "The ground state's two gaps alone don't show whether spin–orbit coupling has inverted the bands.", "With spin–orbit coupling a gap in r²SCAN is usually too narrow, unless the bands are inverted, so it needn't be nearer the real one than the gap without.", "r²SCAN can choose the wrong magnetic order, or give one to a crystal that really has none."], "caution": "The crystal's structure or ground state is in some doubt; see the notes after the results.", "values": {"sites": {"Sb": {"isomer_shift_mm_per_s": 0.44, "quadrupole_coupling_mm_per_s": 12.49, "Vzz_1e21_V_per_m2": -28.5, "asymmetry": 0, "Vzz_axis": "along c", "contact_hyperfine_field_T": null}}}, "structure": {"cell": {"a": 6.358, "c": 7.9}, "sites": [["Cs", "1a", 0, 0, 0], ["Cs", "2d", "1/3", "2/3", 0.3286], ["Am", "1b", 0, 0, 0.5], ["Sb", "2d", "1/3", "2/3", 0.7849], ["O", "6i", 0.1765, 0.8235, 0.6717]], "relaxed_in": "r²SCAN", "starting_structure": "a guess, made by putting other elements into another crystal's structure, with its cell estimated from like compounds, by learned potentials and a fit to DFT's volumes"}, "ground_state": {"method": "r²SCAN", "program": "dft", "energy_above_hull_meV_per_atom": 0, "magnetic_order": "ferromagnetic", "kind_of_order_is_decided_in_this_method": false}, "notes_on_the_results": {"notes": ["At Sb the calculation gives a contact hyperfine field of +5.1 T, counted as positive along the crystal's net spin moment.", "By Löwdin's projections, Sb's valence shell holds 1.44 s and 2.13 p electrons, of which the p orbital along the axis of Vzz holds 0.97 electrons, and the two across it 0.58 each on average. These counts move charge from anions to cations, so they compare only between sites with like neighbours, and to about 0.03 electron. In our tests such counts followed large changes of a gradient, but not always those of about 10%. In a few test crystals an s electron was worth about −19 mm/s of shift, and a p electron +1.", "The remaining notes are on the crystal's structure and ground state.", "The magnetic order is undecided, since the lowest states are too close to rank with confidence.", "The gap depends on the order: in r²SCAN and on the same k-points, another state, with opposed spins and no net moment, has a gap that is 0.05 eV wider."]}, "run_times": {"this_property": ["r²SCAN single point with electric field gradients (12 atoms, 144 k-points, spin-polarised): 59 s on 4 vCPUs (Intel Xeon).", "r²SCAN single point (12 atoms, 144 k-points, spin-polarised): 46 s on 4 vCPUs (Intel Xeon).", "Together these used 7.0 vCPU-minutes."]}}